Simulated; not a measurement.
{"what": "The passage of one Al atom through monolayer 1H-MoS₂ with two S vacancies, one in each face and as close as they can be.", "series": ["Metals through monolayer 1H-MoS₂ with two S vacancies, one in each face and as close as they can be (the metal changes)", "Al through monolayer 1H-MoS₂ with two S vacancies, one in each face and as close as they can be, under biaxial tension (the strain changes)", "Al through openings in monolayer 1H-MoS₂ (the opening changes)", "Al through sheets with two chalcogen vacancies, one in each face and as close as they can be (the sheet changes)"], "method": "Plane-wave PAW DFT in our DFT code, with a smooth cutoff about 450 eV, Gaussian smearing of 0.01 eV, a dipole correction and a search for lower electronic states at each minimum and top. Structures, and every value that names no other method, are from r²SCAN+rVV10 on Γ alone, at its own lattice constant. The values of HSE06+rVV10, rev-vdW-DF2, RPBE are single points at those structures, and not their own minima or saddles. HSE06's rVV10 has our DFT code's own fitted damping. RPBE has no dispersion. Each value under energies includes the change that r²SCAN+rVV10 gave on a Γ-centred 3×3 k-mesh. The periodic cell is neutral, with one guest, and the sheet free-standing, with no substrate, metal film or field. Energies are static, with no zero-point or thermal terms, and with collinear spin and no spin–orbit coupling.", "search": "The learned potential PET-MAD-S 1.6 proposed the structures: it dropped the atom on up to ten spots of each face (or of one, where they're alike) and put it at 16 random places in the sheet, all within 2.4 Å of the defect's middle, and relaxed 14 ways through, of which 3 had their minima relaxed in DFT. The minima and tops given here were then relaxed in r²SCAN+rVV10, with every atom free and the cell fixed, the tops by a climbing elastic band. The atom was also dropped into the widest channel in r²SCAN+rVV10 itself. The path is the lowest over all those hops, which may be joined through copies by symmetry. Hops that looked far lower than the highest weren't climbed. No path was tried on which the atom stays behind in place of one of the sheet's, so a lower route may exist. The landings and the path were chosen on the coarser k-mesh. In choosing the deepest minimum, one more within 0.15 eV of the lowest was also compared on the finer one.", "lab_check": "The barriers are unchecked, as we found no measured one for a metal's passage through a known opening. Against related measurements, mostly on supported sheets or bulk crystals, r²SCAN+rVV10 missed two of our marks. Taking a top under the free atom's energy plus 0.3 eV as passable, it gave 4 of 5 reported outcomes (3 of them inferred with DFT's help), but not the only one that was blocked, Au at bilayer silica. For K on graphene it gave a binding 46% (0.46 eV) stronger, and a height just over 7% lower, than those on graphite, against marks of 25% and 7%. It met our marks on 6 bond lengths in graphene's holes (1.2% off on average; 4 are EXAFS fits of N-doped carbon powders) and on adatoms' sites and magnetism (5 of 6 right, but not Co's site).", "known_errors": "The search can miss a lower path or minimum. A second one, with other random starts and twice the effort, moved 5 of 58 random cases' barriers by over 0.1 eV: one down by 0.4 eV (53%), and four up by 8 to 14%. Another learned potential led DFT to a barrier over 0.1 eV lower in 2 of 27 (by 4 to 5%), and to such a deeper minimum in 1 of 28 (by 7% of its binding). Cells about twice as large moved 10 barriers by 0.05 eV on average (1.5% of their mean, but 45% of the smallest), and their binding energies by up to 7%, though the cases that depend most on the k-mesh weren't among them. In 4 cases VASP, on the same structures, differed by up to 0.02 eV in the barrier (at most 8%) and up to 0.13 eV in the binding energy (29% of that one).", "definitions": "A minimum counts if the guest has pulled none of the sheet's atoms from its place and lies within 3.2 Å of the defect's axis, or else only where no other was found. A landing is the lowest such one that an atom dropped from that side relaxed into, which can lie within the sheet, or at which the proposed paths stopped at over 2.1 Å from the middle on that side, if the way from there has the same top. A barrier is the path's top over that landing, so it leaves out the energy to get away again afterwards. The binding energy is the free atom's and the empty sheet's, less that of the deepest minimum that counts, which needn't lie on the path. A height is over the sheet's middle plane, as that lies about the atom. The solid metal is fcc Al.", "empty_sheet": {"cell": "Mo27S52", "unstrained_lattice_constant_A": 3.172, "faces_are_alike": true, "widest_straight_channel_radius_to_the_nuclei_A": 1.73, "cell_moment_muB": {"r²SCAN+rVV10": 0.0, "HSE06+rVV10": 0.0, "rev-vdW-DF2": 0.0, "RPBE": 0.0}, "highest_filled_and_lowest_empty_level_from_the_upper_vacuum_eV": {"r²SCAN+rVV10": [-6.07, -4.88], "HSE06+rVV10": [-6.38, -4.7]}, "about": "This is the lowest form that was found from starts near the plain cut. One whose atoms have hopped to other sites could be lower.", "largest_move_as_the_opening_relaxed_A": 0.18}, "free_atom_moment_muB": {"r²SCAN+rVV10": 1.0, "HSE06+rVV10": 1.0, "rev-vdW-DF2": 1.0, "RPBE": 1.0}, "outcome": "In r²SCAN+rVV10 the cell's moment is 3 μB at the upper landing and 1 at the top, so the barrier assumes that the spin changes freely on the way.", "energies": {"barrier_from_above_eV": {"r²SCAN+rVV10": 2.5, "HSE06+rVV10": 2.36, "rev-vdW-DF2": 2.39, "RPBE": 2.49}, "binding_energy_eV": {"r²SCAN+rVV10": 2.6, "HSE06+rVV10": 2.92, "rev-vdW-DF2": 2.22, "RPBE": 1.76}, "top_over_the_free_atom_eV": {"r²SCAN+rVV10": -0.1, "HSE06+rVV10": -0.56, "rev-vdW-DF2": 0.18, "RPBE": 0.73}, "deepest_minimum_over_the_solid_metal_eV": {"r²SCAN+rVV10": 1.14}, "top_over_the_solid_metal_eV": {"r²SCAN+rVV10": 3.63}, "deepest_minimum_over_an_adatom_on_the_perfect_sheet_eV": {"r²SCAN+rVV10": -1.02, "HSE06+rVV10": -1.24, "rev-vdW-DF2": -0.72, "RPBE": -0.77}, "top_over_an_adatom_on_the_perfect_sheet_eV": {"r²SCAN+rVV10": 1.47, "HSE06+rVV10": 1.12, "rev-vdW-DF2": 1.67, "RPBE": 1.72}}, "agreement": {"barrier_from_above": "The 4 functionals span 0.14 eV (6% of r²SCAN+rVV10's value), and agree on the sign.", "binding_energy": "The 4 functionals span 1.16 eV (45% of r²SCAN+rVV10's value), and agree on the sign.", "top_over_the_free_atom": "The 4 functionals span 1.29 eV (1290% of r²SCAN+rVV10's value), and differ in sign."}, "rates": {"about": "log₁₀ of the passages a second of an atom at the upper landing, by Arrhenius's law with an assumed, and not calculated, attempt frequency of 10¹³ per second. It leaves out getting away on the far side, and the atom's leaving by easier ways.", "at_100_C": {"r²SCAN+rVV10": -20.8, "HSE06+rVV10": -18.9, "rev-vdW-DF2": -19.3, "RPBE": -20.6, "spread_in_decades": 1.9}, "at_400_C": {"r²SCAN+rVV10": -5.7, "HSE06+rVV10": -4.7, "rev-vdW-DF2": -4.9, "RPBE": -5.6, "spread_in_decades": 1.0}}, "landing_from_above": {"height_A": 2.08, "nearest_neighbours_A": {"Mo": [2.72, 2.72, 2.72]}, "guest_hirshfeld_moment_muB": 0.86, "guest_bader_charge_e": 0.83, "largest_move_of_a_sheet_atom_A": 0.1, "cell_moment_muB": {"r²SCAN+rVV10": 3.0, "HSE06+rVV10": 3.0, "rev-vdW-DF2": 3.0, "RPBE": 3.0}, "highest_filled_and_lowest_empty_level_from_the_upper_vacuum_eV": {"r²SCAN+rVV10": [-5.65, -4.85], "HSE06+rVV10": [-6.0, -4.67]}}, "top_of_the_path": {"height_A": -1.27, "nearest_neighbours_A": {"S": [2.37], "Mo": [2.47, 2.49, 2.77]}, "guest_hirshfeld_moment_muB": 0.01, "guest_bader_charge_e": 1.33, "largest_move_of_a_sheet_atom_A": 1.18, "cell_moment_muB": {"r²SCAN+rVV10": 1.0, "HSE06+rVV10": 1.0, "rev-vdW-DF2": 1.0, "RPBE": 1.0}, "highest_filled_and_lowest_empty_level_from_the_upper_vacuum_eV": {"r²SCAN+rVV10": [-5.68, -5.24], "HSE06+rVV10": [-5.99, -5.11]}, "energy_of_bending_the_sheet_alone_eV": 4.36}, "path": {"about": "From above to below, in r²SCAN+rVV10, without the finer mesh. Energies count from the landing from above, and the images' include the smearing's entropy.", "steps": [{"minimum_eV": 0.0, "height_A": 2.08, "nearest_neighbours_A": {"Mo": [2.72, 2.72, 2.72]}}, {"hop": "climbed", "top_eV": 2.46, "images_height_A": [2.08, 1.58, 0.95, 0.46, -1.27, -1.65, -2.15, -2.73, -2.08], "images_eV": [0.0, 0.59, 2.43, 2.44, 2.46, 0.57, 0.04, 0.16, 0.0], "images_cell_moment_muB": [3.0, 1.0, 1.0, 1.0, 1.0, 1.0, 3.0, 1.0, 3.0], "its_dips_relaxed": [{"minimum_eV": 0.0, "height_A": -2.08, "nearest_neighbours_A": {"Mo": [2.72, 2.72, 2.72]}}]}, {"minimum_eV": 0.0, "height_A": -2.08, "nearest_neighbours_A": {"Mo": [2.72, 2.72, 2.72]}}], "crosses_this_far_from_the_axis_A": 0.9, "higher_paths_tops_eV": [3.51, 3.57]}, "structures": {"about": "Cartesian positions in Å, from r²SCAN+rVV10, of the guest and of 24 of the sheet's atoms about its way.", "cell": [[14.276, 8.242, 0.0], [-14.276, 8.242, 0.0], [0.0, 0.0, 17.0]], "empty": ["Mo 3.12 -1.80 0.00", "Mo 1.43 0.82 0.00", "S 3.05 0.02 1.55", "S 3.05 0.02 -1.55", "Mo 4.71 0.92 0.00", "Mo -1.43 0.82 0.00", "Mo -3.15 3.62 0.00", "S -1.54 2.63 1.55", "S -1.54 2.63 -1.55", "Mo 0.00 3.60 0.00", "S 1.54 2.63 1.55", "S 1.54 2.63 -1.55", "S 0.00 5.46 1.55", "S 0.00 5.46 -1.55", "Mo 3.15 3.62 0.00", "Mo -3.12 -1.80 0.00", "S -1.51 -2.65 1.55", "S -1.51 -2.65 -1.55", "Mo 0.00 -1.65 0.00", "S 1.51 -2.65 1.55", "S 1.51 -2.65 -1.55", "Mo -4.71 0.92 0.00", "S -3.05 0.02 1.55", "S -3.05 0.02 -1.55"], "landing_from_above": ["Al 0.00 0.00 2.08", "Mo 3.14 -1.81 0.01", "Mo 1.51 0.87 0.00", "S 3.10 0.02 1.57", "S 3.10 -0.01 -1.56", "Mo 4.73 0.92 0.00", "Mo -1.51 0.87 0.00", "Mo -3.16 3.64 0.00", "S -1.56 2.68 1.57", "S -1.54 2.68 -1.56", "Mo 0.00 3.62 0.01", "S 1.56 2.68 1.57", "S 1.54 2.68 -1.56", "S 0.00 5.48 1.55", "S 0.00 5.47 -1.55", "Mo 3.16 3.64 0.00", "Mo -3.14 -1.81 0.01", "S -1.54 -2.69 1.57", "S -1.55 -2.68 -1.55", "Mo 0.00 -1.74 0.00", "S 1.54 -2.69 1.57", "S 1.55 -2.68 -1.55", "Mo -4.73 0.92 0.00", "S -3.10 0.02 1.57", "S -3.10 -0.01 -1.56"], "top_of_the_path": ["Al -0.41 0.82 -1.34", "Mo 3.22 -1.82 -0.05", "Mo 1.74 0.79 -0.09", "S 3.19 -0.06 1.57", "S 3.29 -0.02 -1.63", "Mo 4.82 0.87 0.01", "Mo -2.50 1.30 -0.13", "Mo -3.04 3.85 0.00", "S -1.54 2.75 1.53", "S -1.48 2.88 -1.77", "Mo 0.08 3.63 -0.06", "S 1.58 2.60 1.50", "S 1.67 2.69 -1.62", "S 0.03 5.45 1.54", "S 0.04 5.52 -1.55", "Mo 3.19 3.62 0.00", "Mo -3.21 -1.85 -0.01", "S -1.45 -2.56 1.46", "S -1.53 -2.61 -1.57", "Mo 0.16 -1.61 -0.13", "S 1.56 -2.59 1.50", "S 1.61 -2.67 -1.63", "Mo -5.00 0.69 0.05", "S -3.32 -0.09 1.60", "S -3.51 -0.20 -1.68"]}, "run_times": ["relaxation with r²SCAN+rVV10 in our DFT code (3 atoms): 6 s on 8 vCPUs (AMD EPYC).", "starting structures, relaxed by the learned potential PET-MAD-S 1.6 (79 atoms): 47 s on 4 vCPUs (AMD EPYC).", "r²SCAN+rVV10 relaxations in our DFT code, with searches for lower electronic states, 18 runs (79 to 80 atoms): 88 to 645 s each on 16 vCPUs (AMD EPYC).", "a search for resting places and paths, by the learned potential PET-MAD-S 1.6 (80 atoms): 1,434 s on 8 vCPUs (AMD EPYC).", "r²SCAN+rVV10 climbing elastic band in our DFT code, with a search for lower electronic states at its top, 3 runs (80 atoms): 2,174 to 2,762 s each on 16 vCPUs (AMD EPYC).", "single points in our DFT code, with searches for lower electronic states, by r²SCAN+rVV10, rev-vdW-DF2, RPBE, 5 runs (1 to 80 atoms): 148 to 993 s each on 16 vCPUs (AMD EPYC, Intel Xeon).", "HSE06+rVV10 single point in our DFT code, started from r²SCAN+rVV10's, with searches for lower electronic states, 3 runs (1 to 80 atoms): 21 to 42 s each on one H200.", "single points in our DFT code, with searches for lower electronic states, by r²SCAN+rVV10 (79 atoms): 287 s on 16 vCPUs (AMD EPYC).", "HSE06+rVV10 single point in our DFT code, started from r²SCAN+rVV10's, with searches for lower electronic states (79 atoms): 34 s on one H100.", "r²SCAN+rVV10 relaxation of the solid metal in our DFT code (1 atoms): 6 s on 8 vCPUs (AMD EPYC)."]}